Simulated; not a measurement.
{"formula": "C6H11N2O4P", "space_group": "C222_1", "property": "orbital make-up of the electronic states", "method": {"name": "r²SCAN+rVV10, with Löwdin's projections of the states", "program": "our DFT code", "known_error": "In our tests on 61 crystals, our DFT code and VASP agreed within 0.05 eV on a centre and 1 point on a share nine times in ten, but another choice of orbitals often changes a share by 10 to 60% of itself, and typically moves a centre by 0.1 eV, or by 0.3 for an early metal's d and 0.7 for a metal's p."}, "notes": ["Our DFT code projects the states on free atoms' orbitals, made orthogonal by Löwdin's method, and our own script averages over energy, so counts and shares are approximate.", "A shell's centre is the mean energy of the middle 80% of its filled states, over all its element's atoms, and its marks are the means around their 10% and 90% points. Its count includes its share of the bonds, so a formally empty shell has one too.", "Energies are from the valence-band top, and states are counted down to −12 eV. A shell may have gaps between its marks, so its centre is a mean and needn't be a level. Weight in a distant band can pull a mark far out, and the centre too.", "The shares of the highest filled and the lowest empty state are means over any states that are degenerate with them. Those within 0.3 eV can differ, since a flatter band nearby can outweigh that state.", "The rest of the states lies in shells that aren't named, such as most elements' outer s, or in no orbital, as between the atoms.", "The remaining notes are on the crystal's structure and ground state.", "In a crystal of molecules, the gap in r²SCAN+rVV10 was typically 35 to 45% narrower than by G₀W₀ in our tests."], "caution": "Some of these results are doubtful; see the notes after them.", "structure": {"cell": {"a": 6.039, "b": 7.397, "c": 19.107}, "sites": [["C", "8c", 0.0009, 0.1928, 0.0543], ["C", "8c", 0.0559, 0.1082, 0.1249], ["C", "8c", 0.2206, 0.3319, 0.6516], ["H", "4b", 0, 0.4452, 0.25], ["H", "8c", 0.0035, 0.3401, 0.4417], ["H", "8c", 0.0634, 0.0396, 0.8806], ["H", "8c", 0.1232, 0.1532, 0.0153], ["H", "8c", 0.1611, 0.1451, 0.4628], ["H", "8c", 0.2623, 0.1479, 0.3295], ["P", "4b", 0, 0.2566, 0.25], ["O", "8c", 0.0458, 0.3571, 0.6214], ["O", "8c", 0.2345, 0.2478, 0.7125], ["N", "8c", 0.0971, 0.16, 0.3205]], "relaxed_in": "r²SCAN+rVV10", "starting_structure": "a measured one from the Crystallography Open Database"}, "values": {"filled_shells": {"C 2p": {"electrons_per_atom": 2.6, "centre_eV": -4.8, "lower_mark_eV": -9.0, "upper_mark_eV": -2.2}, "H 1s": {"electrons_per_atom": 0.7, "centre_eV": -4.98, "lower_mark_eV": -10.3, "upper_mark_eV": -1.7}, "P 3p": {"electrons_per_atom": 1.8, "centre_eV": -6.41, "lower_mark_eV": -9.5, "upper_mark_eV": -2.8}, "O 2p": {"electrons_per_atom": 4.7, "centre_eV": -3.58, "lower_mark_eV": -8.2, "upper_mark_eV": -0.7}, "N 2p": {"electrons_per_atom": 4.1, "centre_eV": -3.98, "lower_mark_eV": -9.0, "upper_mark_eV": -0.1}}, "shares_within_0.3_eV_of_the_valence_band_top_percent": {"N 2p": 66, "C 2p": 10, "O 2p": 10, "H 1s": 9, "P 3p": 2, "the rest": 4}, "shares_within_0.3_eV_of_the_conduction_band_bottom_percent": {"C 2p": 52, "O 2p": 32, "H 1s": 7, "the rest": 9}, "shares_of_the_highest_filled_state_percent": {"N 2p": 67, "C 2p": 11, "O 2p": 10, "H 1s": 6, "P 3p": 2, "the rest": 4}, "shares_of_the_lowest_empty_state_percent": {"C 2p": 46, "O 2p": 29, "H 1s": 10, "the rest": 15}}, "ground_state": {"method": "r²SCAN+rVV10", "program": "our DFT code", "energy_above_hull_meV_per_atom": 243, "magnetic_order": "none"}, "notes_on_the_results": {"notes": ["What a shell has below the lowest energy that is counted, as in the 2s bands of N, O and F, is left out, so its count can be short. That limit may run through a band here, so the marks and centres of H 1s may depend on it.", "The remaining notes are on the crystal's structure and ground state.", "Its volume ends 8% smaller than in the measured structure from which it began. The calculation leaves out thermal and zero-point expansion.", "Another structure of this formula, in space group Pnma, made of separate C₆H₉N₂ and H₂PO₄ groups, lies 125 meV per atom below the crystal."]}, "run_times": {"this_property": ["Our DFT code, r²SCAN+rVV10 single point with density of states (48 atoms, 108 k-points, 432-point k-mesh for the density of states): 1.9 min on 16 vCPUs (Intel Xeon)."]}}